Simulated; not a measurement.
{"formula": "C12H13NO4", "space_group": "P-1", "property": "electric field gradients and quadrupole couplings", "method": {"name": "r²SCAN+rVV10", "program": "dft", "known_error": "In our tests on 74 crystals, 83 quadrupole couplings of various elements lay typically 10% from the measured ones, and within 25% four times in five, though small ones can be far off."}, "notes": ["The gradients are for atoms at rest. Vzz is the tensor's principal value of largest size. A coupling is the size of eQVzz/h, for the isotope's tabulated quadrupole moment Q (Stone, IAEA, INDC(NDS)-0833, 2021). A site's number counts its element's sites in the structure's order.", "Our tests had no ²H, and no ¹⁴N in a molecule. Where water or a CH₃, NH₃ or NH₄ group turns, a measured coupling is an average, and can be far smaller.", "The remaining notes are on the crystal's structure and ground state.", "In a crystal of molecules, the gap in r²SCAN+rVV10 was typically 35 to 45% narrower than by G₀W₀ in our tests."], "caution": "Some of these results are doubtful; see the notes after them.", "values": {"sites": {"C1": {"Vzz_1e21_V_per_m2": 2.98, "asymmetry": 0.19}, "C2": {"Vzz_1e21_V_per_m2": 1.91, "asymmetry": 0.38}, "C3": {"Vzz_1e21_V_per_m2": -3.0, "asymmetry": 0.14}, "C4": {"Vzz_1e21_V_per_m2": 2.18, "asymmetry": 0.91}, "C5": {"Vzz_1e21_V_per_m2": 4.99, "asymmetry": 0.08}, "C6": {"Vzz_1e21_V_per_m2": 2.64, "asymmetry": 0.21}, "C7": {"Vzz_1e21_V_per_m2": 4.73, "asymmetry": 0.04}, "C8": {"Vzz_1e21_V_per_m2": 3.95, "asymmetry": 0.27}, "C9": {"Vzz_1e21_V_per_m2": 2.58, "asymmetry": 0.27}, "C10": {"Vzz_1e21_V_per_m2": 3.38, "asymmetry": 0.02}, "C11": {"Vzz_1e21_V_per_m2": -1.7, "asymmetry": 0.99}, "C12": {"Vzz_1e21_V_per_m2": -3.51, "asymmetry": 0.8}, "H1": {"Vzz_1e21_V_per_m2": 2.74, "asymmetry": 0.09, "isotope": "2H", "quadrupole_coupling_size_MHz": 0.19, "highest_NQR_line_MHz": 0.147}, "H2": {"Vzz_1e21_V_per_m2": 2.84, "asymmetry": 0.09, "isotope": "2H", "quadrupole_coupling_size_MHz": 0.196, "highest_NQR_line_MHz": 0.152}, "H3": {"Vzz_1e21_V_per_m2": 2.84, "asymmetry": 0.08, "isotope": "2H", "quadrupole_coupling_size_MHz": 0.196, "highest_NQR_line_MHz": 0.151}, "H4": {"Vzz_1e21_V_per_m2": 2.73, "asymmetry": 0.11, "isotope": "2H", "quadrupole_coupling_size_MHz": 0.189, "highest_NQR_line_MHz": 0.146}, "H5": {"Vzz_1e21_V_per_m2": 3.16, "asymmetry": 0.2, "isotope": "2H", "quadrupole_coupling_size_MHz": 0.219, "highest_NQR_line_MHz": 0.175}, "H6": {"Vzz_1e21_V_per_m2": 2.92, "asymmetry": 0.07, "isotope": "2H", "quadrupole_coupling_size_MHz": 0.202, "highest_NQR_line_MHz": 0.155}, "H7": {"Vzz_1e21_V_per_m2": 2.81, "asymmetry": 0.04, "isotope": "2H", "quadrupole_coupling_size_MHz": 0.194, "highest_NQR_line_MHz": 0.147}, "H8": {"Vzz_1e21_V_per_m2": 2.77, "asymmetry": 0.08, "isotope": "2H", "quadrupole_coupling_size_MHz": 0.192, "highest_NQR_line_MHz": 0.148}, "H9": {"Vzz_1e21_V_per_m2": 2.74, "asymmetry": 0.09, "isotope": "2H", "quadrupole_coupling_size_MHz": 0.189, "highest_NQR_line_MHz": 0.146}, "H10": {"Vzz_1e21_V_per_m2": 2.93, "asymmetry": 0.06, "isotope": "2H", "quadrupole_coupling_size_MHz": 0.203, "highest_NQR_line_MHz": 0.155}, "H11": {"Vzz_1e21_V_per_m2": 2.66, "asymmetry": 0.1, "isotope": "2H", "quadrupole_coupling_size_MHz": 0.184, "highest_NQR_line_MHz": 0.143}, "H12": {"Vzz_1e21_V_per_m2": 2.86, "asymmetry": 0.08, "isotope": "2H", "quadrupole_coupling_size_MHz": 0.198, "highest_NQR_line_MHz": 0.152}, "H13": {"Vzz_1e21_V_per_m2": 2.88, "asymmetry": 0.05, "isotope": "2H", "quadrupole_coupling_size_MHz": 0.199, "highest_NQR_line_MHz": 0.152}, "O1": {"Vzz_1e21_V_per_m2": 16.5, "asymmetry": 0.55, "isotope": "17O", "quadrupole_coupling_size_MHz": 10.2, "highest_NQR_line_MHz": 2.91}, "O2": {"Vzz_1e21_V_per_m2": 15.6, "asymmetry": 0.44, "isotope": "17O", "quadrupole_coupling_size_MHz": 9.64, "highest_NQR_line_MHz": 2.79}, "O3": {"Vzz_1e21_V_per_m2": -13.4, "asymmetry": 0.52, "isotope": "17O", "quadrupole_coupling_size_MHz": 8.31, "highest_NQR_line_MHz": 2.38}, "O4": {"Vzz_1e21_V_per_m2": -14.1, "asymmetry": 0.15, "isotope": "17O", "quadrupole_coupling_size_MHz": 8.71, "highest_NQR_line_MHz": 2.6}, "N": {"Vzz_1e21_V_per_m2": -8.34, "asymmetry": 0.36, "Vzz_axis": "at 86° to the line to its nearest atom, an H", "isotope": "14N", "quadrupole_coupling_size_MHz": 4.12, "highest_NQR_line_MHz": 3.47}}}, "structure": {"cell": {"a": 4.931, "b": 9.747, "c": 11.642, "alpha": 83.17, "beta": 75.67, "gamma": 92}, "sites": [["C", "2i", 0.0158, 0.0725, 0.1783], ["C", "2i", 0.0446, 0.0578, 0.7517], ["C", "2i", 0.0751, 0.916, 0.3466], ["C", "2i", 0.1537, 0.7259, 0.4912], ["C", "2i", 0.1358, 0.5441, 0.6449], ["C", "2i", 0.1917, 0.1721, 0.2031], ["C", "2i", 0.1856, 0.6372, 1.0102], ["C", "2i", 0.2118, 0.166, 0.782], ["C", "2i", 0.2543, 1.0166, 0.3703], ["C", "2i", 0.3127, 0.1433, 0.2989], ["C", "2i", 0.3748, 0.1533, 0.8592], ["C", "2i", 0.4803, 0.7229, 0.1195], ["H", "2i", -0.0238, 0.4672, 0.6992], ["H", "2i", 0.0745, 0.6797, 0.9458], ["H", "2i", 0.0735, 0.9074, 0.8978], ["H", "2i", 0.0369, 0.5831, 0.0893], ["H", "2i", 0.2069, 0.2445, 0.5581], ["H", "2i", 0.2391, 0.2721, 0.1484], ["H", "2i", 0.2037, 0.2703, 0.7388], ["H", "2i", 0.208, 0.6113, 0.7013], ["H", "2i", 0.3144, 0.4954, 0.594], ["H", "2i", 0.3443, 0.9956, 0.4457], ["H", "2i", 0.3365, 0.5665, 0.9697], ["H", "2i", 0.4097, 0.0549, 0.9056], ["H", "2i", 0.4488, 0.2207, 0.3201], ["O", "2i", -0.0033, 0.6217, 0.5664], ["O", "2i", 0.3263, 0.754, 0.0401], ["O", "2i", 0.3992, 0.7555, 0.487], ["O", "2i", 0.4919, 0.6043, 0.1649], ["N", "2i", 0.0012, 0.2101, 0.5783]], "relaxed_in": "r²SCAN+rVV10", "starting_structure": "a measured one from the Crystallography Open Database"}, "ground_state": {"method": "r²SCAN+rVV10", "program": "dft", "energy_above_hull_meV_per_atom": 201, "magnetic_order": "none"}, "notes_on_the_results": {"notes": ["By Löwdin's projections, N's p orbital along the axis of Vzz holds 1.62 electrons, and the two across it 1.24 each on average. These counts move charge from anions to cations, so they compare only between sites with like neighbours, and to about 0.03 electron. In our tests such counts followed large changes of a gradient, but not always those of about 10%.", "Where the asymmetry is near 1, Vzz's sign and axis say little.", "The remaining notes are on the crystal's structure and ground state.", "The crystal's relaxation moved far from the starting structure.", "Its volume ends 11% smaller and its cell's b ends 6% shorter than in the measured structure from which it began. The calculation leaves out thermal and zero-point expansion."]}, "run_times": {"this_property": ["r²SCAN+rVV10 single point with electric field gradients (60 atoms, 84 k-points): 22 s on 16 vCPUs (AMD EPYC).", "r²SCAN+rVV10 single point (60 atoms, 84 k-points): 33 s on 16 vCPUs (AMD EPYC).", "Together these used 15 vCPU-minutes."]}}